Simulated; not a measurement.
{"formula": "In2O3", "space_group": "Ia-3", "property": "the thermal expansion, the Grüneisen parameter, and the volume and bulk modulus when warm", "method": {"name": "quasi-harmonic phonons, starting from the crystal as relaxed in r²SCAN", "program": "The DFT code; the learned potential PET-OMAD; the learned potential PET-MAD; the learned potential PET-OMat", "settings": {"functional": "r2SCAN", "axes": false}, "run_in": "r²SCAN", "by_quantity": ["bulk modulus: r²SCAN, Reuss's bound at 300 K", "Grüneisen parameter, linear thermal expansion: r²SCAN, quasi-harmonic to first order, at 300 K", "heat capacity: r²SCAN, quasi-harmonic to first order, at constant pressure, with the electrons' part, if any, at 300 K", "mean linear thermal expansion: r²SCAN, quasi-harmonic to first order"], "in_general": "Phonons at a few wavevectors are calculated with the crystal pulled and pushed, after relaxing it in the chosen functional. Grüneisen's relation gives the expansion, at the volume of 0 K. Further anharmonicity and magnetic disorder are left out. For 50 simple crystals at 300 K, PBEsol and r²SCAN were typically 5–10% off measurement, and one time in ten a quarter off (Adachi, 2009; Corruccini and Gniewek, 1961; others). The DFT code gives the forces and stresses. Our own scripts take the compliance and the phonons by finite differences, and sum over the modes. Learned potentials, on structures that they relaxed, usually guide the choice of wavevectors and swelling.", "caveats": ["Learned potentials only chose its wavevectors and screened its stability.", "This first-order formula was chosen here over the full quasi-harmonic one because it matched measured expansions better, and this crystal may have been among those compared."]}, "caution": "Some of these results are doubtful; see the notes after them.", "values": {"mean_linear_thermal_expansion_at_300_K_by_r²SCAN_in_10⁻⁶/K": 6.6, "mean_linear_thermal_expansion_from_300_to_1000_K_by_r²SCAN_in_10⁻⁶/K": 7.8, "mean_Grüneisen_parameter_at_300_K_by_r²SCAN": 1.29, "thermal_pressure_coefficient_at_300_K_by_r²SCAN_in_MPa/K": 3.24, "Reuss_bulk_modulus_at_300_K_by_r²SCAN_in_GPa": "162.6 (and 169.1 at 0 K without vibrations)", "heat_capacity_at_constant_pressure_at_300_K_by_r²SCAN_in_J/(K·mol_of_atoms)": 20.1, "volume_at_300_K_with_vibrations_by_r²SCAN_in_Å³_per_atom": "13.23 (and 13.10 without them)", "mean_linear_thermal_expansion_at_300_K_in_the_full_quasi-harmonic_approximation_by_r²SCAN_in_10⁻⁶/K": 6.7, "share_of_the_positive_part_of_the_expansion_at_300_K_that_modes_with_a_negative_Grüneisen_parameter_cancel_by_r²SCAN_in_%": 1}, "structure": {"cell": {"a": 10.158}, "sites": [["In", "8a", 0, 0, 0], ["In", "24d", 0.2839, 0, 0.25], ["O", "48e", 0.0954, 0.1401, 0.6321]], "relaxed_in": "r²SCAN", "starting_structure": "a measured one from the Crystallography Open Database"}, "notes_on_the_results": {"notes": ["Thermal expansion, quasi-harmonic to first order, in the DFT code with r²SCAN. The phonons are frozen waves at one special wavevector, in a supercell of 80 atoms, with the crystal pulled and pushed by up to 0.8%. The wavevectors were chosen by the learned potentials PET-OMAD and PET-MAD, which give 7.1 and 6.9 × 10⁻⁶/K for the mean coefficient, on structures that the potentials relaxed and DFT didn't. In our tests on smaller cells such a set typically missed a denser one's mean coefficient by 1%, and one time in ten by 4%.", "At 300 K the mean linear coefficient is 6.6 × 10⁻⁶/K. The mean coefficient is 2.1 at 100 K, 5.0 at 200 K, 7.3 at 400 K, 7.7 at 500 K, 8.1 at 700 K, 8.3 at 1000 K and 8.4 at 1300 K, and averages 7.8 from 300 to 1000 K. The modes and the stiffness are kept as at 0 K, so a real crystal's coefficient usually rises further when hot.", "At 300 K the coefficient is the mean Grüneisen parameter, 1.29, times the heat capacity, 2.51 J/(K cm³), over three times the bulk modulus, 164.7 GPa by Reuss's bound, all at the volume that zero-point motion gives at 0 K. The first two multiply to the thermal pressure coefficient, by which the pressure rises at fixed volume: 3.24 MPa/K. The full quasi-harmonic approximation, which lets the crystal soften as it swells and here, as a simplification, takes each frequency as a straight line in the strain, gives 6.7 × 10⁻⁶/K, and in insulators tends to overshoot.", "The lowest third of the modes, at 138 cm⁻¹ on average and with 92% of their kinetic energy on In, have a Grüneisen parameter of 0.85, and add 1.7 × 10⁻⁶/K to the mean coefficient. For the middle third (76% on O, and so perhaps on both sides of a gap in the spectrum) those are 1.65 and 2.9, and for the highest (513 cm⁻¹, 96% on O) 1.50 and 2.0. In our test, a finer set of wavevectors typically moved such a parameter by under 0.1, but by up to 0.4, and a frequency by up to 6%. Modes with a negative Grüneisen parameter cancel 1% of what the rest adds.", "Zero-point motion changes the static crystal's volume by +0.66%, and warming to 300 K by a further +0.31%, which makes 13.23 Å³ per atom. That takes the bulk modulus from the static crystal's 169.1 GPa to 162.6. The heat capacity at 300 K is 19.9 J/(K·mol of atoms) at constant volume, and 20.1 at constant pressure.", "The calculated modes' frequencies follow, in cm⁻¹ at the volume of 0 K, with each one's Grüneisen parameter under an even pressure in brackets. At H: 2 × 86 (−0.11), 3 × 87 (0.27), 88 (1.32), 2 × 96 (1.08), 3 × 100 (−0.38), 3 × 100 (0.92), 106 (0.51), 3 × 118 (0.68), 2 × 123 (0.81), 144 (1.04), 3 × 153 (1.09), 3 × 156 (1.28), 165 (1.44), 3 × 172 (1.40), 3 × 177 (1.22), 3 × 203 (1.18), 3 × 206 (1.10), 2 × 224 (1.22), 2 × 227 (1.42), 3 × 246 (1.70), 251 (1.31), 3 × 299 (1.75), 3 × 302 (1.47), 313 (0.88), 3 × 316 (1.65), 2 × 317 (1.39), 3 × 348 (2.16), 3 × 348 (1.78), 2 × 349 (1.92), 355 (1.56), 2 × 374 (1.83), 2 × 375 (1.41), 3 × 381 (1.77), 3 × 382 (1.88), 3 × 390 (1.49), 3 × 401 (1.42), 3 × 427 (1.50), 433 (2.20), 446 (1.76), 3 × 472 (1.11), 2 × 476 (1.84), 499 (1.27), 3 × 504 (1.12), 3 × 539 (1.57), 2 × 540 (1.73), 3 × 541 (1.62), 3 × 572 (1.60), 3 × 579 (1.46), 596 (1.51), 3 × 598 (1.56), 3 × 616 (1.49).", "In DFT the crystal is stable at the wavevectors that were calculated, near the volume that zero-point motion gives it, and hasn't been tested elsewhere. It is stable throughout the zone in the learned potentials PET-OMAD, PET-MAD and PET-OMat, on structures that the potentials relaxed and DFT didn't. Left out are defects, melting and other changes of phase, and any anharmonicity beyond the modes' shift with strain."], "on_the_method": {"caveats": ["The wavevectors were chosen by the learned potentials PET-OMAD and PET-MAD, which give 7.1 and 6.9 × 10⁻⁶/K for the mean coefficient, on structures that the potentials relaxed and DFT didn't. In our tests on smaller cells such a set typically missed a denser one's mean coefficient by 1%, and one time in ten by 4%.", "For the middle third (76% on O, and so perhaps on both sides of a gap in the spectrum) those are 1.65 and 2.9, and for the highest (513 cm⁻¹, 96% on O) 1.50 and 2.0. In our test, a finer set of wavevectors typically moved such a parameter by under 0.1, but by up to 0.4, and a frequency by up to 6%."]}}, "run_times": {"this_calculation": ["The learned potential PET-OMAD, relaxation, and quasi-harmonic phonons in supercells (40-atom unit cell): 2.0 min on 16 vCPUs (AMD EPYC).", "The learned potential PET-MAD, relaxation, and quasi-harmonic phonons in supercells (40-atom unit cell): 3.7 min on 16 vCPUs (AMD EPYC).", "The learned potential PET-OMat, relaxation, and quasi-harmonic phonons in supercells (40-atom unit cell): 1.9 min on 16 vCPUs (AMD EPYC).", "r²SCAN single point, 14 runs (40 atoms, 4×4×4 k-mesh): 18 to 23 s each on 4 vCPUs (AMD EPYC), summing to 5.0 min.", "r²SCAN single point, 12 runs (80 atoms, 3×3×3 k-mesh): 71 s to 2.0 min each on 16 vCPUs, summing to 18 min.", "Together these used 7.2 vCPU-hours."]}}